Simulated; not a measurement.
{"formula": "C6H5N2NaO6", "space_group": "C2", "property": "spontaneous polarisation and its reversal", "method": {"name": "r²SCAN+rVV10, with a search for a non-polar structure from which the Berry phase could be followed, at 0 K", "program": "The DFT code, with our own scripts for that search", "known_error": "The error of these figures isn't known, since our tests against measurement counted no such run."}, "notes": ["Of two far references that were found, DFT was given only the one that a learned potential, PET-OMat, chose after relaxing each itself. No value here is the potential's.", "References were sought only in the crystal's primitive cell. An antipolar order that needs a larger cell wasn't tried, and could lie far lower, even below the crystal.", "The search can miss a real ferroelectric, as in our tests it did NaNO₂, which reverses by turning its groups.", "The remaining notes are on the crystal's structure and ground state.", "The gap in r²SCAN+rVV10 is typically 20 to 30% too narrow, by our tests."], "caution": "Some of these results are doubtful; see the notes after them.", "values": {"spontaneous_polarisation_μC_per_cm2": null, "switching_barrier_upper_bound_meV_per_atom": null, "polar_well_depth_upper_bound_meV_per_atom": null, "ideal_switching_field_upper_bound_MV_per_cm": null}, "structure": {"cell": {"a": 19.81, "b": 11.339, "c": 3.466, "beta": 94.36}, "sites": [["Na", "2a", 0, -0.0006, 0], ["Na", "2a", 0, 0.4106, 0], ["C", "4c", 0.137, 0.011, 0.6155], ["C", "4c", 0.1598, 0.8918, 0.5487], ["C", "4c", 0.1883, 0.087, 0.7947], ["C", "4c", 0.2265, 0.8572, 0.6204], ["C", "4c", 0.2264, 0.4386, 0.2339], ["C", "4c", 0.2458, 0.5533, 0.1346], ["O", "2b", 0, 0.2633, 0.5], ["O", "2b", 0, 0.554, 0.5], ["O", "4c", 0.0604, 0.8281, 0.2259], ["O", "4c", 0.0769, 0.0466, 0.5423], ["O", "4c", 0.1174, 0.4711, 0.9909], ["O", "4c", 0.1251, 0.6988, 0.5263], ["O", "4c", 0.1395, 0.3082, 0.3037], ["N", "4c", 0.1123, 0.8015, 0.4244], ["N", "4c", 0.1572, 0.404, 0.1733], ["H", "4c", 0.0391, 0.6057, 0.5028], ["H", "4c", 0.0388, 0.2107, 0.5058], ["H", "4c", 0.1717, 0.1743, 0.8698], ["H", "4c", 0.2076, 0.6124, 0.0043], ["H", "4c", 0.2415, 0.7676, 0.5604]], "relaxed_in": "r²SCAN+rVV10", "starting_structure": "a measured one from the Crystallography Open Database"}, "ground_state": {"method": "r²SCAN+rVV10", "program": "dft", "energy_above_hull_meV_per_atom": 485, "magnetic_order": "none"}, "notes_on_the_results": {"notes": ["This run failed a check, so its figures are only in these notes, as calculated, and aren't given as values. The non-polar structure that was found is so distant that, without a firm path to it, it says little of the polar well.", "No polarisation or barrier is given. The reference is a non-polar structure halfway to the reversed crystal, but it has no gap, or one under 0.15 eV, in r²SCAN+rVV10 (whose gaps are usually too narrow). Each atom is taken straight to a nearby place of its kind in the reversed copy, so routes on which a group turns far, and most on which layers slide, aren't tried.", "Relaxed with its symmetry held, the reference has space group C222, and came out 223 meV per atom above the crystal.", "With its own axes and origin, it has a = 10.918 Å, b = 20.498 Å and c = 3.416 Å, with Na at 4e (0.1649, 0, 0), C at 8l (0.1248, 0.2402, 0.2469), C at 8l (0.1643, 0.3049, 0.2307), C at 8l (0.204, 0.1872, 0.2878), O at 2c (0.5, 0, 0.5), O at 2d (0, 0, 0.5), O at 4h (0, 0.1214, 0.5), O at 8l (0.0936, 0.3543, 0.1815), O at 8l (0.2182, 0.0814, 0.474), N at 8l (0.155, 0.1271, 0.3566), H at 4g (0, 0.3478, 0), H at 4h (0, 0.0507, 0.5), H at 4h (0, 0.4541, 0.5) and H at 8l (0.0284, 0.2299, 0.258).", "The search found only far references, which take a large shear, or a shift of over 1.2 Å for some atom or 0.56 Å as a root mean square. A real crystal may well not switch by so long a route."]}, "run_times": {"this_property": ["The learned potential PET-OMat, screening of polarisation-switching paths (40 atoms, 2 paths): 46 s on 4 vCPUs (AMD EPYC).", "r²SCAN+rVV10 relaxation, unconverged (40 atoms, 24 k-points, 30 steps): 1.8 min on 16 vCPUs (AMD EPYC).", "r²SCAN+rVV10 relaxation, 3 runs (40 atoms): from 13 s (96 k-points, 2 steps) to 25 s (264 k-points, 2 steps) on 16 vCPUs (AMD EPYC), summing to 56 s.", "Together these used 47 vCPU-minutes."]}}